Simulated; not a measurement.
{"formula": "Li3Sc3TiS8", "space_group": "R-3m", "property": "spin–orbit splittings at the band edges", "method": {"name": "r²SCAN with spin–orbit coupling", "program": "dft", "known_error": "In our tests on 11 semiconductors with no atom heavier than tellurium, r²SCAN's split-off energies were typically 5% under the measured ones (in Carrier and Wei, arXiv:cond-mat/0403409), while its gaps are usually too narrow, and its spin splittings have had only one test against measurement (Sakano et al., arXiv:1205.3005)."}, "notes": ["The bands, and so the gap, were made self-consistent with spin–orbit coupling, with no atom moved.", "The crystal has an inversion, which with time reversal keeps every level twofold, so no band's spins are split.", "The remaining notes are on the crystal's structure and ground state.", "The gap in r²SCAN is typically 20 to 30% too narrow, by our tests."], "values": {"r²SCAN_gap_without_the_coupling_eV": 1.21, "r²SCAN_gap_with_the_coupling_eV": 1.17, "valence_top_at": "Γ", "conduction_bottom_at": "Γ", "valence_split_off_energy_eV": 0.099, "valence_spin_splitting_meV": 0, "valence_spin_splitting_coefficient_α_eV_Å": 0, "conduction_spin_splitting_meV": 0, "conduction_spin_splitting_coefficient_α_eV_Å": 0}, "structure": {"cell": {"a": 7.292, "c": 18.274}, "sites": [["Li", "9d", 0.5, 0, 0.5], ["Sc", "9e", 0.5, 0, 0], ["Ti", "3a", 0, 0, 0], ["S", "6c", 0, 0, 0.253], ["S", "18h", 0.1595, 0.8405, 0.0772]], "relaxed_in": "r²SCAN", "starting_structure": "a calculated one from the Alexandria database"}, "ground_state": {"method": "r²SCAN", "program": "dft", "energy_above_hull_meV_per_atom": 9, "magnetic_order": "none"}, "notes_on_the_results": {"notes": ["Without the coupling, the valence edge at Γ has three levels within 166 meV. With it, the second pair of levels there lies 53 meV lower than the first, and the third 214 meV lower. That fits one threefold level which the crystal field has split, with a split-off energy of 99 meV, though the levels' orbitals weren't examined.", "Without the coupling, the conduction edge at Γ has three levels within 43 meV. With it, the second pair of levels there lies 39 meV higher than the first, and the third 50 meV higher. The closest fit to one threefold level has a split-off energy of 15 meV. That doesn't count as a value, since unrelated levels can fit so small an energy by chance."]}, "run_times": {"this_property": ["r²SCAN+SOC single point with band energies (15 atoms, 50 k-points, with a search for the band edges over many further k-points): 14 s on 16 vCPUs (Intel Xeon)."]}}